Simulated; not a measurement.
{"formula": "ZrAgAuZn", "space_group": "F-43m", "property": "Bader charges", "method": {"name": "r²SCAN, with Bader's analysis of the density", "program": "our DFT code", "known_error": "In our tests on over 100 crystals, our DFT code's and VASP's mean charges of an element differed by 0.01 e in the median, and by about 0.3 e at most, in perchlorates, where our DFT code's match a calculation with all the electrons."}, "notes": ["A Bader charge is not an oxidation state: in a salt it's usually smaller, and in an alloy it also counts how the atoms share the space.", "Our own script averages the atoms' charges, and gives any maximum of the density on a bond between two like atoms of a non-metal or metalloid to those atoms.", "Electrons between the atoms, as in an electride, count as an atom's unless the density has a maximum there.", "The values leave out spin–orbit coupling."], "structure": {"cell": {"a": 6.546}, "sites": [["Zr", "4a", 0, 0, 0], ["Ag", "4b", 0.5, 0.5, 0.5], ["Au", "4c", 0.25, 0.25, 0.25], ["Zn", "4d", 0.75, 0.75, 0.75]], "relaxed_in": "r²SCAN", "starting_structure": "a calculated one from the Open Quantum Materials Database"}, "values": {"mean_charges_e": {"Zr": 1.62, "Ag": -0.28, "Au": -1.17, "Zn": -0.16}, "mean_basin_volumes_Å3": {"Zr": 14.2, "Ag": 17.9, "Au": 22.4, "Zn": 15.6}}, "ground_state": {"method": "r²SCAN", "program": "our DFT code", "energy_above_hull_meV_per_atom": 83, "magnetic_order": "none"}, "run_times": {"this_property": ["Our DFT code, r²SCAN single point with Bader charges (4 atoms, 15×15×15 k-mesh): 18 s on 4 vCPUs (Intel Xeon)."]}}